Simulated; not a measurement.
{"formula": "Na9GdGe4S12", "space_group": "C2", "property": "electric field gradients and quadrupole couplings", "method": {"name": "r²SCAN", "program": "dft", "known_error": "In our tests on 74 crystals, none a known magnet or with a U, 83 quadrupole couplings lay typically 10% from the measured ones, but small ones can be far off, and in four salts with nearly degenerate d orbitals Fe's Mössbauer splittings were mostly 1.6 to 3 times too large."}, "notes": ["The gradients are for atoms at rest. Vzz is the tensor's principal value of largest size. A coupling is the size of eQVzz/h, for the isotope's tabulated quadrupole moment Q (Stone, IAEA, INDC(NDS)-0833, 2021). A site's number counts its element's sites in the structure's order.", "Spin–orbit coupling is left out, which can move the gradients at and beside Gd. In our tests it moved some heavy elements' by next to nothing, and Bi's in Bi₂Se₃ by over half.", "The gradient at Gd is less sure than the known error says: in our tests on three metals, Gd's was 0.4 to 1.6 times the measured one.", "The gradients are those of the magnetic state, whose order, uneven filling of the orbitals or slight distortion can give a site a gradient or an asymmetry that the structure's symmetry forbids. Where it makes a site's atoms differ, the largest is given. An NQR line leaves out the hyperfine field of that order, which would split it.", "The remaining notes are on the crystal's structure and ground state.", "The gap in r²SCAN is typically 20 to 30% too narrow, by our tests.", "r²SCAN can choose the wrong magnetic order, or give one to a crystal that really has none."], "caution": "Some of these results are doubtful; see the notes after them.", "values": {"sites": {"Na1": {"Vzz_1e21_V_per_m2": -0.21, "asymmetry": 0.2, "Vzz_axis": "along c", "isotope": "23Na", "quadrupole_coupling_size_MHz": 0.524, "highest_NQR_line_MHz": 0.264}, "Na2": {"Vzz_1e21_V_per_m2": -0.32, "asymmetry": 0.86, "Vzz_axis": "at 49° to its shortest bond (to S)", "isotope": "23Na", "quadrupole_coupling_size_MHz": 0.795, "highest_NQR_line_MHz": 0.444}, "Na3": {"Vzz_1e21_V_per_m2": -0.31, "asymmetry": 0.32, "Vzz_axis": "along c", "isotope": "23Na", "quadrupole_coupling_size_MHz": 0.786, "highest_NQR_line_MHz": 0.4}, "Na4": {"Vzz_1e21_V_per_m2": 0.94, "asymmetry": 0.97, "Vzz_axis": "towards a neighbouring S", "isotope": "23Na", "quadrupole_coupling_size_MHz": 2.35, "highest_NQR_line_MHz": 1.35}, "Na5": {"Vzz_1e21_V_per_m2": 0.42, "asymmetry": 0.64, "Vzz_axis": "at 89° to its shortest bond (to S)", "isotope": "23Na", "quadrupole_coupling_size_MHz": 1.04, "highest_NQR_line_MHz": 0.557}, "Na6": {"Vzz_1e21_V_per_m2": 0.66, "asymmetry": 0.91, "Vzz_axis": "at 89° to its shortest bond (to S)", "isotope": "23Na", "quadrupole_coupling_size_MHz": 1.67, "highest_NQR_line_MHz": 0.942}, "Gd": {"Vzz_1e21_V_per_m2": -5.64, "asymmetry": 0.74, "isotope": "155Gd", "quadrupole_coupling_size_MHz": 173, "highest_NQR_line_MHz": 94.2}, "Ge1": {"Vzz_1e21_V_per_m2": 7.32, "asymmetry": 0.88, "isotope": "73Ge", "quadrupole_coupling_size_MHz": 34.7, "highest_NQR_line_MHz": 5.4}, "Ge2": {"Vzz_1e21_V_per_m2": -5.6, "asymmetry": 0.75, "isotope": "73Ge", "quadrupole_coupling_size_MHz": 26.5, "highest_NQR_line_MHz": 4.21}, "S1": {"Vzz_1e21_V_per_m2": 13.4, "asymmetry": 0.15, "isotope": "33S", "quadrupole_coupling_size_MHz": 22.5, "highest_NQR_line_MHz": 11.3}, "S2": {"Vzz_1e21_V_per_m2": 14.9, "asymmetry": 0.09, "isotope": "33S", "quadrupole_coupling_size_MHz": 25.0, "highest_NQR_line_MHz": 12.5}, "S3": {"Vzz_1e21_V_per_m2": 12.5, "asymmetry": 0.17, "isotope": "33S", "quadrupole_coupling_size_MHz": 21.0, "highest_NQR_line_MHz": 10.6}, "S4": {"Vzz_1e21_V_per_m2": 13.3, "asymmetry": 0.24, "isotope": "33S", "quadrupole_coupling_size_MHz": 22.3, "highest_NQR_line_MHz": 11.2}, "S5": {"Vzz_1e21_V_per_m2": 15.4, "asymmetry": 0.12, "isotope": "33S", "quadrupole_coupling_size_MHz": 25.9, "highest_NQR_line_MHz": 13.0}, "S6": {"Vzz_1e21_V_per_m2": 15.3, "asymmetry": 0.11, "isotope": "33S", "quadrupole_coupling_size_MHz": 25.6, "highest_NQR_line_MHz": 12.8}}}, "structure": {"cell": {"a": 13.527, "b": 11.732, "c": 7.614, "beta": 105.58}, "sites": [["Na", "2a", 0, 0, 0], ["Na", "2a", 0, 0.3577, 0], ["Na", "2b", 0, 0.8679, 0.5], ["Na", "4c", 0.2427, 0.1846, 0.2373], ["Na", "4c", 0.2426, 0.0203, 0.747], ["Na", "4c", 0.2437, 0.8331, 0.246], ["Gd", "2b", 0, 0.4992, 0.5], ["Ge", "4c", 0.0268, 0.1753, 0.3627], ["Ge", "4c", 0.0312, 0.6814, 0.8652], ["S", "4c", 0.1079, 0.6707, 0.3732], ["S", "4c", 0.1119, 0.1818, 0.8681], ["S", "4c", 0.1204, 0.3393, 0.3813], ["S", "4c", 0.1227, 0.5225, 0.8579], ["S", "4c", 0.1241, 0.8352, 0.8713], ["S", "4c", 0.1273, 0.0262, 0.3685]], "relaxed_in": "r²SCAN", "starting_structure": "a guess, made by putting other elements into another crystal's structure, and relaxing or resizing it with learned potentials"}, "ground_state": {"method": "r²SCAN", "program": "dft", "energy_above_hull_meV_per_atom": 0, "magnetic_order": "ferromagnetic", "kind_of_order_is_decided_in_this_method": false}, "notes_on_the_results": {"notes": ["Where the asymmetry is near 1, Vzz's sign and axis say little.", "The remaining notes are on the crystal's structure and ground state.", "The magnetic order is undecided, since the lowest states are too close to rank with confidence. The spins lie 7.6 Å or more apart and hardly couple, so they would be paramagnetic at all but the lowest temperatures."]}, "run_times": {"this_property": ["r²SCAN single point with electric field gradients (26 atoms, 80 k-points, spin-polarised): 3.4 min on 16 vCPUs (Intel Xeon)."]}}